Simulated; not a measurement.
{"formula": "CuIn5Se4S4", "space_group": "P-42m", "property": "Seebeck coefficient against doping and temperature", "of": {"carriers": "holes"}, "method": {"name": "Boltzmann equation at a constant relaxation time, on r²SCAN's bands with spin–orbit coupling and without rVV10", "program": "The DFT code and BoltzTraP2 26.3.1", "known_error": "In our tests on 18 doped crystals with gaps under 1 eV in r²SCAN, it missed 76 measured coefficients by 24 μV/K in the median, and nine in ten by under 100. Our checks add no k-points between the lines that a note describes, so a value can occasionally be off by several times what they show, above all where many bands cross near an edge, as in a supercell."}, "notes": ["Each mass is that of one parabolic band with as many holes and the same conductivity or Seebeck coefficient. Those are of the holes alone, and count the undoped crystal's own among them.", "The values without an axis are for grains of all orientations side by side.", "While one sign of carrier conducts, the coefficient depends on how the relaxation time changes with energy, and not on its length. The second set of values has scattering in proportion to the density of states, which in doped crystals missed measurements by more, nearly always falling short, and sometimes had the wrong sign.", "Doping only moves the Fermi level in the static crystal's bands, which is crude at 10²¹ per cm³. Phonon drag and polarons are left out, and whether the crystal can be so doped or so heated isn't calculated.", "The remaining notes are on the crystal's structure and ground state.", "r²SCAN+rVV10 puts Cu's and Ag's filled d levels too high, so such a compound's gap is typically 0.6 to 1.1 eV too narrow, and can close."], "caution": "Some of these results are doubtful; see the notes after them.", "structure": {"cell": {"a": 5.673, "c": 11.212}, "sites": [["Cu", "1a", 0, 0, 0], ["In", "1b", 0.5, 0.5, 0.5], ["In", "4m", 0, 0.5, 0.2256], ["Se", "4n", 0.2243, 0.2243, 0.3782], ["S", "4n", 0.2512, 0.2512, 0.8993]], "relaxed_in": "r²SCAN+rVV10", "starting_structure": "a calculated one, made by putting other elements into a structure from the Materials Project or the Crystallography Open Database and relaxing it with the learned potential PET-OMat"}, "values": {"net_doping_per_cm3": [1e+18, 1e+19, 1e+20, 1e+21], "seebeck_coefficient_microvolt_per_K": {"300 K": [762, 564, 367, 177], "600 K": [-104, 590, 419, 220], "900 K": [-296, -183, 396, 237]}, "seebeck_coefficient_with_scattering_by_density_of_states_microvolt_per_K": {"300 K": [643, 446, 256, 122], "600 K": [-541, -541, 321, 211], "900 K": [-261, -350, -445, 160]}, "seebeck_coefficient_by_axis_microvolt_per_K": {"a": {"300 K": [774, 576, 379, 186], "600 K": [-50, 600, 426, 226], "900 K": [-290, -149, 406, 240]}, "c": {"300 K": [725, 526, 331, 145], "600 K": [-247, 549, 393, 196], "900 K": [-307, -269, 351, 220]}}, "conductivity_over_relaxation_time_1e18_per_ohm_m_s": {"300 K": [0.0056, 0.056, 0.55, 4.9], "600 K": [0.012, 0.04, 0.39, 3.7], "900 K": [0.35, 0.15, 0.33, 3.0]}, "conductivity_over_relaxation_time_by_axis_1e18_per_ohm_m_s": {"a": {"300 K": [0.0062, 0.062, 0.61, 5.7], "600 K": [0.013, 0.048, 0.47, 4.5], "900 K": [0.37, 0.16, 0.4, 3.8]}, "c": {"300 K": [0.0043, 0.043, 0.41, 3.2], "600 K": [0.0095, 0.024, 0.23, 2.0], "900 K": [0.33, 0.13, 0.18, 1.6]}}, "undoped_seebeck_coefficient_microvolt_per_K": {"600 K": -439, "900 K": -292}, "undoped_seebeck_coefficient_with_scattering_by_density_of_states_microvolt_per_K": {"600 K": -412, "900 K": -248}, "undoped_seebeck_coefficient_by_axis_microvolt_per_K": {"a": {"600 K": -434, "900 K": -288}, "c": {"600 K": -450, "900 K": -299}}, "undoped_conductivity_over_relaxation_time_1e18_per_ohm_m_s": {"600 K": 0.035, "900 K": 0.41}, "undoped_conductivity_over_relaxation_time_by_axis_1e18_per_ohm_m_s": {"a": {"600 K": 0.036, "900 K": 0.42}, "c": {"600 K": 0.033, "900 K": 0.38}}, "undoped_carriers_of_each_sign_per_cm3": {"600 K": 2.2e+17, "900 K": 3e+18}, "fermi_level_below_the_valence_band_top_eV": {"300 K": [-0.16, -0.1, -0.04, 0.03], "600 K": [-0.38, -0.26, -0.14, -0.02], "900 K": [-0.52, -0.43, -0.26, -0.07]}, "conductivity_mass_in_electron_masses": {"300 K": [5.1, 5.1, 5.2, 5.8], "600 K": [7.2, 7.2, 7.3, 7.7], "900 K": [8.9, 8.9, 8.9, 9.3]}, "seebeck_mass_in_electron_masses": {"300 K": [8.0, 8.0, 8.0, 7.8], "600 K": [6.1, 6.1, 6.1, 5.7], "900 K": [4.7, 4.7, 4.7, 4.4]}, "highest_power_factor_over_relaxation_time_1e10_W_per_m_K2_s": {"300 K": 15, "600 K": 18, "900 K": 17}, "doping_at_that_power_factor_per_cm3": {"300 K": 1e+21, "600 K": 1e+21, "900 K": 1e+21}, "seebeck_coefficient_at_that_power_factor_microvolt_per_K": {"300 K": 180, "600 K": 220, "900 K": 237}, "gap_of_these_bands_eV": 0.61}, "ground_state": {"method": "r²SCAN+rVV10", "program": "dft", "energy_above_hull_meV_per_atom": 32, "magnetic_order": "none"}, "notes_on_the_results": {"notes": ["The undoped crystal's own electrons and holes change the coefficient by 10 μV/K or more up to 10¹⁹ per cm³ at 600 K and up to 10²⁰ at 900 K, and the second set's often at heavier doping and lower temperature too. Those values, of which some even have their sign reversed, hang on the gap, and on giving electrons and holes the same relaxation time. r²SCAN usually makes a gap too narrow. HSE06 gives these bands a gap of 1.34 eV.", "The holes are so heavy that they may hop rather than move in bands, which the calculation assumes.", "The bands have a gap of 0.61 eV, against a gap of 0.62 eV without spin–orbit coupling.", "Within 0.3 eV of their top, the valence bands have maxima at Γ (one valley), at Γ (one valley, 0.03 eV lower), at A (one valley, 0.04 eV lower), at Γ (one valley, 0.05 eV lower) and further off at other points. Valleys with a barrier of under 15 meV between them count as one. Where two bands cross, the interpolation can make the crossing look like a valley.", "The sums count the calculated bands' states within 1.2 eV of the band edges, with BoltzTraP2's limit on the Fermi function's argument (fd._FD_XMAX) set to 60. For the second set, our script finds the mean squared velocity at each energy in bins of 0.005 meV, on up to eight randomly shifted k-meshes.", "BoltzTraP2 interpolated the bands from 339 k-points that symmetry leaves distinct, and misses further points near the edges by about 2 meV. The crystal's lattice planes lie up to 11.2 Å apart, so each k-point near a band edge was put on a line of 16 across the zone, at right angles to those planes. As a check, the sums were repeated with lines of half as many, and with a Fourier series that is smoother from one line to the next, each time with other random shifts. That changes the given tables of Seebeck coefficients and conductivities by 5% or less, with a coefficient's size taken as at least 86 μV/K and at most 500.", "The undoped values hang on the gap, and the coefficient above all on the assumption that electrons and holes have the same relaxation time. At 300 K so few carriers cross the gap that they aren't given.", "The highest power factor is sought among the dopings of 10¹⁷ to 10²¹ per cm³ that give the coefficient the carriers' own sign, and leave the Fermi level within 0.5 eV of the gap. At 600 and 900 K it is still rising at one of those limits."]}, "run_times": {"this_property": ["r²SCAN single point, 2 runs (14 atoms): 17 s (32 k-points) and 30 s (100 k-points) on 4 vCPUs (AMD EPYC).", "r²SCAN single point with band energies (14 atoms, 64 k-points, bands at 58 k-points): 21 s on 16 vCPUs (AMD EPYC).", "r²SCAN single point with band energies (14 atoms, 64 k-points, bands at 10 k-points): 28 s on 4 vCPUs (AMD EPYC).", "r²SCAN+SOC single point with band energies, 4 runs (14 atoms, 75 k-points): from 20 s (bands at 18 k-points) to 78 s (bands at 70 k-points) on 16 vCPUs (AMD EPYC), summing to 2.4 min.", "r²SCAN+SOC single point with band energies, 2 runs (14 atoms, 75 k-points): 3.2 min (bands at 130 k-points) and 7.6 min (bands at 131 k-points) on 16 vCPUs (Intel Xeon).", "BoltzTraP2, band interpolation and Boltzmann transport, 3 runs (14 atoms, 16 bands): from 15 s (339 irreducible k-points) to 17 s (207 irreducible k-points) on 4 vCPUs (AMD EPYC), summing to 48 s.", "BoltzTraP2, band interpolation and search for valleys (14 atoms, 16 bands, 84 irreducible k-points): 5 s on 4 vCPUs (AMD EPYC).", "Together these used 3.8 vCPU-hours."]}}